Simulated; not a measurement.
{"property": "migration barrier of a dopant or an impurity", "host": "NiSi", "host_structure": "orthorhombic", "guest": "Cu", "defect": "Cu on a site of Ni, paired with a vacancy of Ni", "definition": "The highest point of the lowest path that was found on which the guest can travel without end in at least one direction, counted from the defect's lowest form (a form is a relaxed local minimum). As for diffusion in equilibrium, the path needn't pass through that form, though a guest that starts there has to get out of it first. Only paths on which the vacancy stays within 4.3 Å of the guest's site count, so the path has any way that the vacancy needs round the guest as well as their exchange. At most one host atom may be on a site of another element, and it has to stay near the guest. It leaves out the energy to form the vacancy.", "method": "Plane-wave PAW DFT in our DFT code, on the host's r²SCAN lattice, with the supercell fixed and all atoms free. Forms were relaxed from many starts and joined by climbing-image elastic bands, in r²SCAN at 420 eV, in 96 sites with 2×2×2 k-points. In all it took 56 relaxations and 92 bands in r²SCAN. r²SCAN's barrier is from single points on the deciding structures, at 520 eV with 4×4×4 k-points. It has no spin polarisation. There is no zero-point, thermal, spin–orbit or added dispersion term.", "known_errors": "r²SCAN missed 10 measured activation energies of solutes in Cu and Al by 0.23 eV on average (at worst 0.56 too low). No other host was checked. The search can miss a lower form or path. A second one, with other random starts and twice the effort, moved 3 of 97 barriers by over 0.1 eV. VASP, on the same structures, came within 0.02 eV of 18 r²SCAN barriers of closed-shell defects in hosts with a gap, on average, and 0.11 at worst.", "migration_barrier_eV": {"r2SCAN": 2.41}, "r2SCAN_barrier_is_for_travel": "along [0 1 0]", "highest_hop_in_which_the_guest_moves": {"top_over_the_lowest_form_eV": {"r2SCAN": 2.41}, "top_over_its_own_lower_end_in_r2SCAN_as_relaxed_eV": 2.26}, "directions": {"about": "These are r²SCAN's as relaxed, and those by extent count from form A. Directions and planes are in the conventional cell, and stand for their equivalents, which together may span more dimensions than one path does. All but the lowest had a lighter search, and so are upper bounds.", "r2SCAN_barriers_by_extent_of_travel_eV": {"along [0 1 0]": 2.38, "in all three dimensions": 2.6}}, "path": {"about": "Structures and energies here are r²SCAN's as relaxed, before the final single points, and energies count from form A. A letter stands for all of a form's copies by symmetry, and a hop may be taken either way. Up to five of the lowest forms are listed, with those on the path. Other atoms than those named may lie well off their sites.", "forms": {"A": {"r2SCAN_energy_eV": 0.0, "is": "Cu on a site of Ni, with a site of Ni empty 3.9 Å from its own. Nearest to the guest are 6 Si at 2.31 to 2.49 Å and 4 Ni at 2.61 to 2.69 Å."}, "B": {"r2SCAN_energy_eV": 0.02, "is": "Cu on a site of Ni, with a site of Ni empty 4.2 Å from its own. Nearest to the guest are 6 Si at 2.32 to 2.48 Å and 4 Ni at 2.61 to 2.74 Å."}, "C": {"r2SCAN_energy_eV": 0.06, "is": "Cu on a site of Ni, with a site of Ni empty 4.3 Å from its own. Nearest to the guest are 6 Si at 2.31 to 2.52 Å and 4 Ni at 2.60 to 2.66 Å."}, "D": {"r2SCAN_energy_eV": 0.06, "is": "Cu on a site of Ni, with a site of Ni empty 4.3 Å from its own. Nearest to the guest are 6 Si at 2.33 to 2.44 Å and 4 Ni at 2.63 to 2.66 Å."}, "E": {"r2SCAN_energy_eV": 0.07, "is": "Cu on a site of Ni, with a site of Ni empty 2.7 Å from its own. Nearest to the guest are 6 Si at 2.33 to 2.44 Å and 3 Ni at 2.60 to 2.62 Å."}, "F": {"r2SCAN_energy_eV": 0.12, "is": "Cu on a site of Ni, with a site of Ni empty 3.4 Å from its own. Nearest to the guest are 6 Si at 2.33 to 2.47 Å and 4 Ni at 2.62 to 2.71 Å."}}, "hops": [{"hop": 1, "between": ["E", "F"], "largest_moves": "Ni by 2.8 Å", "r2SCAN_energies_along_it_eV": [0.07, 0.33, 1.08, 1.92, 2.1, 1.69, 1.04, 0.34, 0.12]}, {"hop": 2, "between": ["F", "F"], "largest_moves": "Cu by 3.2 Å", "r2SCAN_energies_along_it_eV": [0.12, 0.58, 1.4, 2.28, 2.37, 2.38, 2.37, 2.31, 1.42, 0.58, 0.12], "is_the_highest": true}, {"hop": 3, "between": ["E", "E"], "largest_moves": "Cu by 2.7 Å", "r2SCAN_energies_along_it_eV": [0.07, 0.32, 1.09, 1.43, 1.21, 0.7, 0.23, 0.07]}], "a_sequence_of_hops_that_repeats": [1, 2, 1, 3], "at_the_highest_saddle": "Nearest to the guest are 4 Si at 2.11 to 2.36 Å and 3 Ni at 2.25 to 2.44 Å.", "r2SCAN_top_of_the_lowest_path_found_that_passes_through_A_as_relaxed_eV": 2.57}, "r2SCAN_as_relaxed_by_sites_in_the_supercell_eV": {"96": 2.38}, "structures": {"about": "The cells are the host's r²SCAN ones. The atoms are those within 4.5 Å of the guest, in Å from it, as r²SCAN relaxed them. The saddle needn't lie beside the lowest form.", "space_group": "Pnma (62)", "conventional_cell_ang": [[5.101, 0.0, 0.0], [0.0, 3.352, 0.0], [0.0, 0.0, 5.566]], "supercell_ang": [[0.0, 0.0, -11.131], [0.0, -10.057, -5.566], [-10.202, 0.0, -5.566]], "lowest_form": ["Cu 0.00 0.00 0.00", "Si -1.72 -0.03 -1.54", "Si -0.98 -1.75 1.30", "Si -0.92 1.66 1.50", "Si 1.63 1.69 -0.60", "Si 1.62 -1.73 -0.55", "Si 0.87 0.10 2.33", "Ni 2.51 -0.01 0.71", "Ni -2.54 -0.02 0.70", "Ni -0.09 1.64 -2.09", "Ni -0.08 -1.71 -2.08", "Ni -0.01 3.27 0.05", "Ni 0.00 -3.39 0.02", "Si 0.87 -0.04 -3.35", "Si 3.41 -0.03 -1.49", "Ni -0.08 -1.64 3.47", "Si -3.50 1.64 -0.57", "Si -3.50 -1.71 -0.55", "Si -1.67 3.31 -1.48", "Si 0.87 3.23 2.27", "Ni 2.46 1.65 -2.77", "Ni 2.46 -1.71 -2.75", "Si -1.66 -3.40 -1.50", "Ni 2.47 -1.71 2.80", "Ni 2.50 1.65 2.81", "Si 0.87 -3.37 2.24", "Ni -2.63 1.66 -2.78", "Ni -2.63 -1.74 -2.76", "Ni -2.65 -1.72 2.80", "Ni -2.68 1.64 2.83", "Ni -2.55 3.30 0.71", "Ni 2.55 3.32 0.72", "Ni 2.55 -3.39 0.71", "Ni -2.56 -3.40 0.70", "Si -1.66 -0.01 4.04"], "highest_saddle": ["Cu 0.00 0.00 0.00", "Si 0.35 -0.02 2.08", "Si -0.28 1.87 -1.13", "Si -0.29 -1.87 -1.15", "Ni 1.25 0.00 -1.86", "Si -2.36 0.00 -0.08", "Ni -1.33 -1.70 1.15", "Ni -1.33 1.70 1.15", "Ni -1.33 0.00 -2.30", "Si 2.67 0.00 -0.07", "Ni -1.45 0.00 3.33", "Si 0.31 3.23 1.70", "Si 0.31 -3.23 1.70", "Si 2.11 1.69 2.64", "Si 2.11 -1.70 2.65", "Si 0.29 0.00 -3.93", "Si 2.12 1.74 -2.94", "Si 2.12 -1.75 -2.94", "Si -2.24 3.34 -0.15", "Si -2.24 -3.35 -0.15", "Ni 1.20 -3.46 -1.72", "Ni 1.20 3.46 -1.72", "Ni -3.86 1.69 0.46", "Ni -3.86 -1.70 0.46", "Ni 1.20 0.00 4.07", "Ni -3.92 0.00 -1.65", "Ni 3.78 1.65 1.13", "Ni 3.78 -1.65 1.13", "Si 2.79 3.28 -0.11", "Si 2.79 -3.29 -0.11", "Si -3.01 1.66 2.67", "Si -3.01 -1.68 2.66", "Ni -1.39 3.39 -2.37", "Ni 3.71 0.00 -2.33", "Ni -1.39 -3.41 -2.37", "Si -2.95 1.67 -2.89", "Si -2.95 -1.67 -2.89"]}, "warnings_in_any_run_including_those_set_aside": {"cutoff_below_recommended": "The cutoff of 420 eV is below the recommended 500 eV.", "neb_end_point": "The last end point is at least 1.472 eV higher than another geometry on the same side of the energy maximum, so the barrier from this end point is underestimated."}, "run_times": ["a stretch of the search, which is many r²SCAN relaxations and elastic bands, in our DFT code, 8 runs (95 atoms): 2,531 to 6,434 s each on 16 vCPUs (AMD EPYC).", "r²SCAN single point, at the higher cutoff and on the finer mesh, in our DFT code, 6 runs (95 atoms): 169 to 311 s each on 16 vCPUs (AMD EPYC)."]}